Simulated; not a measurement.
{"formula": "La3Co", "space_group": "P6_3/mcm", "property": "electric field gradients and quadrupole couplings", "method": {"name": "r²SCAN", "program": "dft", "known_error": "In our tests on 74 crystals, none a known magnet or with a U, 83 quadrupole couplings lay typically 10% from the measured ones, but small ones can be far off, and in four salts with nearly degenerate d orbitals Fe's Mössbauer splittings were mostly 1.6 to 3 times too large."}, "notes": ["The gradients are for atoms at rest. Vzz is the tensor's principal value of largest size. A coupling is the size of eQVzz/h, for the isotope's tabulated quadrupole moment Q (Stone, IAEA, INDC(NDS)-0833, 2021).", "The gradients are those of the magnetic state, whose order, uneven filling of the orbitals or slight distortion can give a site a gradient or an asymmetry that the structure's symmetry forbids. Where it makes a site's atoms differ, the largest is given. An NQR line leaves out the hyperfine field of that order, which would split it.", "The remaining notes are on the crystal's structure and ground state.", "r²SCAN puts the magnetic metals Cr, Fe and Co too low in energy beside many of their compounds, so one that has been made can seem unstable, most of all where that element is among its competing phases."], "caution": "Some of these results are doubtful; see the notes after them.", "values": {"sites": {"La": {"Vzz_1e21_V_per_m2": 3.9, "asymmetry": 0.42, "isotope": "139La", "quadrupole_coupling_size_MHz": 19.4, "highest_NQR_line_MHz": 4.09}, "Co": {"Vzz_1e21_V_per_m2": -0.43, "asymmetry": 0.48, "Vzz_axis": "at 50° to its shortest bond (to La)", "isotope": "59Co", "quadrupole_coupling_size_MHz": 4.39, "highest_NQR_line_MHz": 0.919}}}, "structure": {"cell": {"a": 6.867, "c": 6.244}, "sites": [["La", "6g", 0.3335, 0, 0.25], ["Co", "2b", 0, 0, 0]], "relaxed_in": "r²SCAN", "starting_structure": "a calculated one from the Alexandria database"}, "ground_state": {"method": "r²SCAN", "program": "dft", "energy_above_hull_meV_per_atom": 69, "magnetic_order": "antiferromagnetic"}, "notes_on_the_results": {"notes": ["By Löwdin's projections, Co's d orbitals hold 7.93 electrons, and dxy + dx²−y² − (dxz + dyz)/2 − dz² is +0.05, with z along the axis of Vzz. These counts move charge from anions to cations, so they compare only between sites with like neighbours, and to about 0.03 electron. A positive imbalance makes Vzz more positive, but uneven p orbitals, which aren't counted, often outweigh it.", "At La, a coarser mesh of k-points may change the gradient by up to a quarter, or by 0.04 × 10²¹ V/m² where it is small.", "The remaining notes are on the crystal's structure and ground state.", "Another structure of this formula, one from the Materials Project in space group Pnma, lies 40 meV per atom below the crystal.", "DFT often gives a metal weak moments that the real one lacks, so this one's may not be real."]}, "run_times": {"this_property": ["r²SCAN single point with electric field gradients, 2 runs (16 atoms, spin-polarised): 66 s (180 k-points) and 2.5 min (392 k-points) on 16 vCPUs (Intel Xeon).", "r²SCAN single point (16 atoms, 256 k-points, spin-polarised): 1.8 min on 16 vCPUs (Intel Xeon).", "Together these used 85 vCPU-minutes."]}}